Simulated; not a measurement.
{"material": "amorphous Ge₃₄Se₅₀Te₁₆", "nominal_atomic_percent": {"Ge": 34.0, "Se": 50.0, "Te": 16.0}, "how_its_cells_were_made": "A learned potential (a NEP) cooled 6 melts of about 100 atoms (starting temperature 1200 K) at 0.7 K/ps, under 0.3 GPa, and another, PET-MAD, annealed them. VASP, in r²SCAN+rVV10 without spin, then relaxed each glass's atoms and volume at 0 K. The melts were cooled under a load, which was chosen to bring six trial glasses near their measured densities. So fast a quench leaves more disorder than a real glass has, and the composition may really crystallise or unmix.", "cell": "Number 6 of 6. One cell's values scatter about the glass's.", "atoms_in_the_cell": {"Ge": 34, "Se": 50, "Te": 16}, "structure": {"method": "A learned potential's quench, last relaxed in r²SCAN+rVV10 by our DFT code.", "cubic_cell_side_angstrom": 14.789, "positions_angstrom": {"Ge": [[4.05, 1.91, 7.41], [7.66, 10.51, 12.22], [0.62, 6.77, 8.69], [0.43, 6.2, 2.01], [4.43, 5.7, 8.46], [12.27, 2.84, 0.88], [1.07, 3.38, 9.2], [3.62, 13.69, 4.14], [5.65, 11.36, 0.41], [1.1, 10.4, 8.38], [9.33, 4.17, 13.7], [5.98, 5.17, 2.95], [1.08, 3.9, 14.65], [2.04, 0.41, 13.22], [7.67, 1.93, 8.14], [6.0, 12.79, 4.03], [14.5, 1.01, 7.57], [10.95, 14.56, 7.84], [2.21, 12.59, 0.95], [13.43, 2.89, 3.06], [12.31, 10.12, 0.27], [4.55, 12.68, 11.22], [10.16, 7.9, 13.53], [13.14, 8.83, 6.84], [8.91, 4.71, 10.11], [7.15, 7.05, 11.16], [5.22, 7.56, 4.82], [2.13, 1.09, 5.82], [6.85, 2.55, 1.28], [12.7, 12.05, 8.46], [11.26, 1.95, 5.23], [4.98, 10.09, 6.47], [13.51, 8.44, 3.23], [4.35, 9.44, 10.48]], "Se": [[11.93, 9.82, 8.62], [0.47, 12.33, 14.17], [0.64, 8.77, 9.98], [9.31, 6.96, 9.84], [0.39, 5.26, 10.49], [12.95, 6.73, 1.67], [6.63, 10.13, 10.05], [4.31, 5.38, 4.68], [3.78, 9.45, 4.57], [11.82, 8.78, 4.87], [0.31, 3.42, 6.97], [6.1, 2.93, 6.66], [8.05, 12.78, 12.61], [10.48, 8.73, 0.95], [0.9, 7.62, 3.84], [13.47, 6.56, 7.32], [0.1, 1.48, 10.06], [9.87, 9.73, 11.98], [6.44, 9.48, 13.95], [10.51, 3.75, 11.7], [9.32, 3.63, 8.06], [6.14, 8.08, 6.97], [12.08, 1.86, 7.71], [13.83, 10.49, 2.09], [12.0, 12.98, 6.37], [3.47, 10.59, 0.83], [6.69, 4.61, 10.84], [3.72, 1.22, 3.82], [2.89, 13.43, 6.36], [11.47, 13.46, 9.91], [0.16, 12.4, 9.2], [6.87, 0.2, 1.7], [3.12, 10.77, 11.94], [13.77, 3.09, 13.79], [3.49, 3.38, 9.38], [1.6, 12.76, 3.22], [0.29, 10.07, 6.19], [7.84, 3.69, 3.12], [8.63, 14.63, 7.27], [7.94, 2.29, 13.95], [2.89, 14.48, 11.16], [2.42, 6.57, 7.23], [1.5, 6.25, 14.66], [12.2, 4.18, 4.54], [3.59, 10.74, 8.42], [3.42, 14.56, 0.35], [7.01, 11.37, 2.34], [10.67, 4.59, 0.81], [6.76, 7.41, 3.03], [6.56, 11.79, 6.15]], "Te": [[2.76, 2.91, 12.99], [6.52, 1.16, 10.3], [7.64, 0.02, 4.16], [14.46, 0.01, 14.2], [8.03, 6.43, 13.94], [5.04, 14.49, 8.44], [13.52, 0.65, 4.29], [12.19, 13.56, 1.95], [5.76, 13.51, 13.6], [13.51, 9.23, 12.93], [3.96, 6.95, 10.91], [10.62, 0.87, 1.11], [4.84, 4.19, 0.86], [12.3, 6.78, 12.6], [1.17, 3.68, 2.55], [11.26, 12.33, 14.35]]}}, "density": {"method": "The volume that VASP's r²SCAN+rVV10 gave after the learned potential's quench.", "known_error": "It was about 4% under the measured density in 32 chalcogenide glasses and films.", "g_per_cm3": 4.34}, "thermal_conductivity": {"method": "Calculated by the harmonic theory of Allen and Feldman, in r²SCAN+rVV10 without spin, by our plane-wave PAW DFT code. That relaxed the cell's atoms again at its volume, to 0.003 eV/Å, and found its force constants by perturbation theory, at 300 eV and Γ. They were interpolated to 4×4×4 wavevectors, with the long-ranged forces of the Born charges. A mode's diffusivity sums its couplings to the others by the heat flux, and we gave that sum's delta function a Gaussian's standard deviation of 0.38 meV, which is four spacings of the lower half of the modes. The modes have Bose–Einstein statistics, and the structure is frozen at every temperature. Anharmonicity, the long free paths of sound waves, any electrons' heat and a film's interfaces are left out.", "known_error": "It usually reads low, and it failed its check on changes. For about 35 chalcogenide glasses and films at room temperature, it gave a median of about 0.75 of the measured value, and 0.6 to 1.15 for eight in ten. Most bulk selenides read about 0.7, as did Ge₂Sb₂Te₅, the best-measured film, while one laboratory's films and two Te-rich glasses mostly read high. It followed the changes among bulk Ge–Ga–Se glasses, but among like tellurides it did worse than assuming none. Other temperatures are unchecked, and many such glasses soften or crystallise below 600 K.", "at_300_k_w_per_m_k": 0.127, "along_x_y_and_z_at_300_k_w_per_m_k": [0.112, 0.156, 0.111], "by_temperature_w_per_m_k": {"100 K": 0.113, "150 K": 0.121, "200 K": 0.124, "250 K": 0.126, "300 K": 0.127, "400 K": 0.128, "500 K": 0.128, "600 K": 0.128}}, "dielectric_response": {"method": "Perturbation theory in r²SCAN+rVV10 by our DFT code, on one shifted k-point, with the ions' part from the harmonic modes at Γ. One soft mode can dominate that part in a cell.", "known_error": "These weren't checked against measurements, and defect levels in a quenched cell's gap can inflate them. In 99 chalcogenide cells the electronic constant was a median 6% above that of a method in VASP, and the static one 9%.", "electronic_dielectric_constant": 7.52, "static_dielectric_constant": 11.2, "mean_born_charges_e": {"Ge": 2.22, "Se": -1.4, "Te": -0.33}}, "run_times": ["r²SCAN+rVV10 relaxation, perturbation theory with a field and Allen–Feldman sums in our DFT code (100 atoms): 1,353 s on 16 vCPUs (AMD EPYC)."]}